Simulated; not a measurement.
{"formula": "La2Ir4ZnSn3", "space_group": "P-4m2", "property": "Bader charges", "method": {"name": "r²SCAN, with Bader's analysis of the density", "program": "our DFT code", "known_error": "In our tests on over 100 crystals, our DFT code's and VASP's mean charges of an element differed by 0.01 e in the median, and by about 0.3 e at most, in perchlorates, where our DFT code's match a calculation with all the electrons."}, "notes": ["Sites are numbered by element in the order of the structure's list, and are given only where an element's atoms differ by 0.05 e or more.", "A Bader charge is not an oxidation state: in a salt it's usually smaller, and in an alloy it also counts how the atoms share the space.", "Our own script averages the atoms' charges, and gives any maximum of the density on a bond between two like atoms of a non-metal or metalloid to those atoms.", "Electrons between the atoms, as in an electride, count as an atom's unless the density has a maximum there.", "The values leave out spin–orbit coupling."], "values": {"mean_charges_e": {"La": 1.66, "Ir": -1.27, "Zn": 0.31, "Sn": 0.48}, "charges_of_unlike_sites_e": {"Ir1": -1.02, "Ir2": -1.02, "Ir3": -1.51}, "mean_basin_volumes_Å3": {"La": 21.8, "Ir": 24.7, "Zn": 14.1, "Sn": 18.6}}, "structure": {"cell": {"a": 4.395, "c": 10.979}, "sites": [["La", "2g", 0, 0.5, 0.2548], ["Ir", "1a", 0, 0, 0], ["Ir", "1b", 0.5, 0.5, 0], ["Ir", "2g", 0, 0.5, 0.6314], ["Zn", "1c", 0.5, 0.5, 0.5], ["Sn", "1d", 0, 0, 0.5], ["Sn", "2g", 0, 0.5, 0.8692]], "relaxed_in": "r²SCAN", "starting_structure": "a calculated one from the Alexandria database"}, "ground_state": {"method": "r²SCAN", "program": "our DFT code", "energy_above_hull_meV_per_atom": 30, "magnetic_order": "none"}, "run_times": {"this_property": ["Our DFT code, r²SCAN single point with Bader charges (10 atoms, 384 k-points): 53 s on 4 vCPUs (AMD EPYC)."]}}